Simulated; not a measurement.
{"title": "Selective deposition: Mo(MeCp)(CO)₂(NO) [dicarbonyl(methylcyclopentadienyl)(nitrosyl)molybdenum] on a layer of the inhibitor SiMe₂(NMe₂)₂ [bis(dimethylamino)dimethylsilane] on amorphous SiO₂ with 4.1 OH per nm²", "layer": {"each_molecule_binds_by": "SiMe₂(NMe₂)₂ + H* → SiC₄H₁₂N* + C₂H₇N", "molecules_in_the_full_cell": 3, "molecules_per_nm2": 2.1, "note": "The layer is taken as given here, whether or not it would form and last at a process's temperature."}, "notation": "A star marks what is bound to the surface, and an inhibitor's group is written as its formula in square brackets.", "series": [{"series": "Selective deposition: Mo(MeCp)(CO)₂(NO) [dicarbonyl(methylcyclopentadienyl)(nitrosyl)molybdenum] on a layer of SiMe₂(NMe₂)₂ [bis(dimethylamino)dimethylsilane] on each surface", "what_changes": "the surface"}, {"series": "Selective deposition: each precursor on a layer of SiMe₂(NMe₂)₂ [bis(dimethylamino)dimethylsilane] on amorphous SiO₂ with 4.1 OH per nm²", "what_changes": "the precursor"}, {"series": "Selective deposition: Mo(MeCp)(CO)₂(NO) [dicarbonyl(methylcyclopentadienyl)(nitrosyl)molybdenum] on a layer of each inhibitor on amorphous SiO₂ with 4.1 OH per nm²", "what_changes": "the inhibitor"}], "method": {"slab": "The slab was cut from a glass that the learned potential PET-MAD-S 1.6 quenched from the melt, and that r²SCAN+rVV10 relaxed to zero stress. Its lower part is held, and the cut bonds there are capped with H or OH. That potential chose which silanols to condense, and annealed the top, and r²SCAN+rVV10 then chose among several forms. Learned potentials proposed the layer's packing. For this record DFT relaxed all but the 34 held atoms of the slab's 152 (Si₃₂C₁₂H₄₅N₃O₆₀), in a periodic cell of 12.05 by 12.04 Å at 91° (1.45 nm²) that is 32.5 Å high. Those atoms and that height are the full layer's.", "dft": "Plane-wave PAW DFT, with a cutoff of 540 eV (around which the plane waves fade out), the Γ point alone, Gaussian smearing of 0.01 eV and a dipole correction. Each gas is one molecule in a box, at the same cutoff. Structures were converged on r²SCAN+rVV10's own forces, to 0.05 eV/Å, or at worst 0.1, unless a doubt says otherwise, by our optimiser, in which a learned potential only chooses the next point. Each energy is then a single point with a search for lower electronic states, magnetic ones included. The values in HSE06-D3(BJ), optB88-vdW, rev-vdW-DF2 and ωB97M-V are such single points on r²SCAN+rVV10's structures, and not those methods' own minima or saddles.", "search": "The structures were proposed by the potential PET-MAD (PET-MAD-S 1.6, learned from r²SCAN without spin), with D3(BJ) added. For binding, the whole precursor was dropped on the layer from up to 32 starts, and the lowest were briefly annealed with the layer. A reaction's own start counts as bound too, unless the potential's way in to it has a hump that would hinder it. A lower start behind such a hump is noted, or listed as a reaction if it binds by over 1.8 eV. Each search's energies count from the lowest, in DFT, of a few forms of the layer alone, among them any lower one that it had itself made. These reactions were searched, unless a note says otherwise: the sort that is fastest on the clean face and up to two others, at the roomiest places that the layer leaves, and the likeliest of a few sorts of attack on the inhibitor. For each, the precursor was lowered into the layer from up to 32 starts, held with its bonds half made, and annealed. The lowest structures were climbed to saddles, or scanned along those bonds. Where the top was low, the precursor was also drawn back out by stages, to look for a higher point on its way in. DFT then converged the best path's top and its products, but didn't follow the path between them. A saddle has a negative curvature in DFT along the reacting bonds, and may have soft unstable motions besides. Where none was reached, the top is a structure that springs held, without the springs' energy, which can lie above or below the true saddle. Where the way in has a top too, the values are for the one whose free energy at 500 K is estimated to be higher, and each rate takes whichever is higher by its own method and temperature. A second learned potential also annealed some of the best structures, and its structure is used where DFT found that clearly lower. A lower pose or path, or another reaction altogether, may exist.", "states": "All of these are r²SCAN+rVV10's, unless a key names another method. An atom's number is its place in the cell, and a bonded neighbour is any atom within about 1.3 times the sum of the covalent radii, which at a saddle can be a mere contact. Energies count from the surface before the step, with any arriving gas far away. A slab's gap and edges are those of the whole thin slab at its k-points, surface states and underside included, so they aren't the material's own. The dipole is the whole cell's, and is positive where its positive end is on top. The room above a site is the mean distance to the inhibitors' nearest heavy atom from points 1.5, 3 and 4.5 Å above it, each counted up to 6 Å. Positions are those of the precursor and the atoms that hold it, with the vacuum along +z.", "rates": "Rates are by transition-state theory, from each named method's energies on r²SCAN+rVV10's structures, with a value for each temperature. The spread is the range of the methods' logarithms. rev-vdW-DF2 and optB88-vdW are close kin, so their agreement shows little. Gases are ideal, with their translation, rigid rotation, symmetry number and spin. Calculated vibrations are r²SCAN+rVV10's harmonic ones, of the whole molecule and of the surface's light atoms that it engages. A small imaginary one counts as real, and any under 50 cm⁻¹ is raised to that. Estimated vibrations come from a rule of ours, which turns a gas's rigid motions into soft vibrations and is fitted to calculated ones, so their prefactors are only typical ones. On 919 calculated states, most of them outside that fit, it misses the free energy's thermal part by 12% on average (about 13-fold in a rate at 280 °C), and by far more with bulky ligands, so it's shifted to match a like calculated state where there is one. For a bulky precursor that is bonded or reacting on an insulator's layer, that shift instead comes from fits of ours to how tightly its structure is held, made on about 4,000 calculated states. With each face left out in turn, they miss those states' thermal part by 5% on average (about threefold in a rate at 250 °C). They're less sure in the most crowded states, and at a top that is no saddle. Every site is taken to cover 0.2 nm², to match the calculated one, to ignore its neighbours and to trap each molecule that strikes it while it's empty. Desorption follows from that by detailed balance. “At once” marks a constant over kT/h, about 10¹³ s⁻¹, where this theory fails and no spread is given. A reaction's rate is how fast an unreacted site is converted for good, if that were its only reaction. A product can fall back until its by-product leaves, or until a further step uses it up, which is assumed to take a second. Only the time that a site spends unreacted is counted, so a rate can exceed that step's. The rate includes the wait for a molecule, so it can't exceed the collisions, and methods that all reach that limit may still differ on the barrier. Tunnelling, other conformers and a weakly bound molecule's free gliding are left out, so the spread isn't the whole error. These are single steps on an ideal face, and not rates of growth."}, "known_errors": ["This method's transition states missed our check against measurements: r²SCAN+rVV10 put 18 of 19, mostly of small molecules on silicon and metals, lower against the gas than experiments do, and was off by 0.38 eV on average (76% of their mean size, or 3.7 decades in a rate at 250 °C), and rev-vdW-DF2 by 0.30 eV (59%). A second check judged r²SCAN+rVV10's mean errors by pass marks that we fixed beforehand. Its measurements are mostly of small molecules, and its desorptions mostly of weakly bound ones, near 200 K. The 55 free-energy barriers to desorption from metals were 22% off, mostly too high, which passes, but is no better than guessing one value for all (rev-vdW-DF2 was 30% off, mostly too low, and misses). Without Au and Ag r²SCAN+rVV10's error is 32%, which would miss. The 31 on bare oxides and graphite were 18% off, which passes (rev-vdW-DF2 was 29% off, and misses). The 20 prefactors of desorption were 1.5 decades off, mostly too high, which only just passes, but is no better than guessing one value for all. The 16 free-energy barriers to a first reaction on metals were 26% off, mostly too low, which misses (rev-vdW-DF2 was 26% off, mostly too low, and misses). The 14 free-energy barriers to a layer's decomposition on metals were 51% off, mostly too high, which misses, and is no better than guessing one value for all (rev-vdW-DF2 was 50% off, and misses). The worst was four times too high, in a perfect layer that left its fragments no free site, and 3 more layers gave no value. The 10 chances that a precursor reacts at a collision were 4.2 decades off, too high in 8, which misses, and is no better than guessing one value for all (rev-vdW-DF2 was 4.0 decades off, too high in 8, and misses). About half of those references are our estimates from the dose that saturates a face, whereas the calculation is for its best site. The 12 chances that H₂ or CH₄ reacts at a collision with a metal were 1.6 decades off, too high in 12, which passes (rev-vdW-DF2 was 1.0 decades off, too high in 10, and passes). The 43 full layers' densities were 27% off, which misses. On metals the outcome was right for 42 of 43 molecules that react on heating, and 18 of 27 that leave whole, which misses. Another 5 of its slowest cases hadn't ended. No rate was checked for a precursor of Mo, Ru or Hf, on a native oxide, or for any precursor on a layer.", "The layer is one packing in a small periodic cell, on an ideal slab, and a missing molecule repeats in every cell. A real layer has a range of gaps, and boundaries and dirt, and can spread aside to make room. A co-reactant can also change it, as by hydrolysing a silane's remaining ligands. So these numbers don't say whether a real film grows. No barrier in a layer has been checked against a measurement.", "Forty cases on layers were searched again, from another seed and with twice the effort. In r²SCAN+rVV10, 76 bound states moved by 0.06 eV on average (5% of the binding), and three were lower by 0.2 to 0.9 eV. 126 reactions' tops moved by 0.15 eV (13% of their mean distance from the gas's level): 12 were lower by 0.2 to 1.3 eV, and 14 higher by 0.2 to 1.0. So the fastest rate at 250 °C moved over a hundredfold on 17 of 75 faces. Both searches share their potentials and their rules for sites, and can miss the same path.", "Outside the rates, energies are electronic ones, extrapolated to no smearing, with no zero-point, thermal or entropy terms and no spin–orbit coupling. They hold for this slab and coverage, and the slab's size wasn't varied for this case.", "These are calculated steps on ideal slabs, and no forecast of whether or where a film grows, even where the methods agree. A rule that we built on such steps called 22 of 50 published cases of selective deposition rightly (44%), where always saying “no selectivity” gets 25.", "The SiO₂ slab isn't in its lowest form. The values here count from the slab as it was prepared, unless they say otherwise."], "doubts": ["This is one patch of 1.5 nm² of one glass, whose sites differ from each other and from other patches'. It has strained small rings, and hollows about 5 Å deep."], "on_the_full_layer": {"doubts": ["Some of these results are doubtful; see the notes after them."], "the_layer_alone": {"room_above_the_roomiest_site_Å": 3.6, "gap_eV": {"r²SCAN+rVV10": 3.87, "HSE06-D3(BJ)": 4.78}, "band_edges_from_the_vacuum_eV": {"r²SCAN+rVV10": {"highest_filled": -5.0, "lowest_empty": -1.13}, "HSE06-D3(BJ)": {"highest_filled": -5.66, "lowest_empty": -0.88}}, "dipole_e_Å": 0.12}, "binding": {"value": {"quantity": "adsorption energy of the whole precursor, which is negative where it binds", "eV": {"r²SCAN+rVV10": -0.77, "HSE06-D3(BJ)": -0.82, "optB88-vdW": -1.01, "rev-vdW-DF2": -0.72, "ωB97M-V": -0.85}, "agreement": "The slab's 5 methods with dispersion agree on the sign, and span 0.29 eV, or 38% of r²SCAN+rVV10's value."}, "held_by": "no bond or hydrogen bond, going by distances", "shortest_distances_Å": {"its H to the face's Si": 3.08}, "height_of_its_Mo_above_the_undisturbed_layer's_highest_heavy_atom_Å": 1.5, "bader_charge_of_the_bound_molecule_e": -0.01}, "reactions": [{"sort": "exchange of its MeCp with the face's O–H", "equation": "O–H* + Mo(MeCp)(CO)₂(NO) → O–Mo(CO)₂(NO)* + MeCpH"}, {"sort": "loss of its CO to the gas", "equation": "Mo(MeCp)(CO)₂(NO) → Mo(MeCp)(CO)(NO)* + CO"}, {"sort": "an attack at a lone pair of the inhibitor's N", "equation": "[C₄H₁₂NSi]* + Mo(MeCp)(CO)₂(NO) → [C₄H₁₂NSi]Mo(MeCp)(CO)(NO)* + CO", "outcome": "DFT converged a saddle. On the way in between the inhibitors, the potential found no hump that lay above both its own top of the reaction and a level 1.1 eV under the gas.", "doubts": ["Some of these results are doubtful; see the notes after them."], "values": [{"quantity": "energy of the saddle, from the layer and the gas apart", "eV": {"r²SCAN+rVV10": 1.11, "HSE06-D3(BJ)": 1.21, "optB88-vdW": 0.95, "rev-vdW-DF2": 1.14, "ωB97M-V": 0.98}, "agreement": "The slab's 5 methods with dispersion agree on the sign, and span 0.26 eV, or 23% of r²SCAN+rVV10's value."}, {"quantity": "barrier, from the bound precursor to the saddle", "eV": {"r²SCAN+rVV10": 1.88, "HSE06-D3(BJ)": 2.03, "optB88-vdW": 1.96, "rev-vdW-DF2": 1.86, "ωB97M-V": 1.83}, "agreement": "The slab's 5 methods with dispersion span 0.20 eV, or 11% of r²SCAN+rVV10's value."}, {"quantity": "reaction energy with all the products on the surface, from the layer and the gas apart", "eV": {"r²SCAN+rVV10": 0.64, "HSE06-D3(BJ)": 0.54, "optB88-vdW": 0.42, "rev-vdW-DF2": 0.68, "ωB97M-V": 0.14}, "agreement": "The slab's 5 methods with dispersion agree on the sign, and span 0.54 eV, or 84% of r²SCAN+rVV10's value."}, {"quantity": "reaction energy with its last product in the gas, from the layer and the gas apart", "eV": {"r²SCAN+rVV10": 0.81, "HSE06-D3(BJ)": 0.74, "optB88-vdW": 0.68, "rev-vdW-DF2": 0.85, "ωB97M-V": 0.32}, "agreement": "The slab's 5 methods with dispersion agree on the sign, and span 0.53 eV, or 65% of r²SCAN+rVV10's value."}], "states": [{"state": "the reaction's top", "energy_eV": 1.11, "lengths_Å": {"Mo153–N145": 2.68, "Mo153–C167": 2.42}, "height_of_its_Mo_above_the_undisturbed_layer's_highest_heavy_atom_Å": 2.3, "bonded_neighbours_Å": {"N145": "C146 1.47, C144 1.48, Si135 1.78", "Mo153": "N171 1.80, C169 1.94, C154 2.29, C155 2.31, C157 2.37, C159 2.39, C158 2.41, C167 2.42", "C167": "O168 1.14, Mo153 2.42"}, "bader_charges_e": {"N145": -1.45, "Mo153": 1.54, "C167": 0.99}, "gap_eV": {"r²SCAN+rVV10": 1.87, "HSE06-D3(BJ)": 2.65}, "dipole_e_Å": -0.2}, {"state": "the products on the surface", "energy_eV": 0.64, "lengths_Å": {"Mo153–N145": 2.32, "Mo153–C167": 7.8}, "height_of_its_Mo_above_the_undisturbed_layer's_highest_heavy_atom_Å": 1.9, "bonded_neighbours_Å": {"N145": "C146 1.48, C144 1.48, Si135 1.80, Mo153 2.32", "Mo153": "N171 1.79, N145 2.32, C169 1.94, C154 2.29, C155 2.31, C157 2.39, C159 2.39, C158 2.44", "C167": "O168 1.13"}, "bader_charges_e": {"N145": -1.45, "Mo153": 1.49, "C167": 1.21}, "gap_eV": {"r²SCAN+rVV10": 2.47, "HSE06-D3(BJ)": 3.35}, "dipole_e_Å": -0.32}, {"state": "the surface without what leaves", "energy_eV": 0.81, "lengths_Å": {"Mo153–N145": 2.32}, "height_of_its_Mo_above_the_undisturbed_layer's_highest_heavy_atom_Å": 1.9, "bonded_neighbours_Å": {"N145": "C146 1.48, C144 1.48, Si135 1.80, Mo153 2.32", "Mo153": "N171 1.79, N145 2.32, C169 1.94, C154 2.29, C155 2.31, C157 2.39, C159 2.39, C158 2.44"}, "bader_charges_e": {"N145": -1.45, "Mo153": 1.49}, "gap_eV": {"r²SCAN+rVV10": 2.47, "HSE06-D3(BJ)": 3.35}, "dipole_e_Å": -0.32}], "positions_Å": {"the reaction's top": "Si135 12.47 5.14 17.36; C144 11.11 6.98 18.79; N145 11.29 5.52 18.63; C146 9.98 4.93 18.29; Mo153 12.20 4.53 20.95; C154 13.04 2.48 21.56; C155 12.51 3.10 22.73; C156 13.27 3.43 23.97; C157 11.10 3.17 22.55; C158 10.77 2.61 21.28; C159 11.97 2.17 20.67; H160 14.08 2.28 21.38; H161 14.30 3.70 23.75; H162 13.28 2.57 24.65; H163 12.82 4.27 24.50; H164 10.40 3.58 23.26; H165 9.78 2.55 20.85; H166 12.06 1.68 19.70; C167 10.07 5.63 21.31; O168 9.48 6.21 22.10; C169 12.61 6.00 22.14; O170 12.91 6.76 22.97; N171 13.82 4.73 20.19; O172 14.98 4.54 19.93"}, "notes_on_the_results": {"doubts": ["Its saddle wasn't followed down to the reactants and the products."]}}], "rates": {"celsius": [150, 250, 350], "gas_pressure_Pa": 10, "log10_collisions_with_a_site_per_second": [4.2, 4.2, 4.1], "the_whole_molecule": {"vibrations": "estimated", "entropy_of_adsorption_J_per_mol_K_at_250_C_and_1_bar": -191, "desorption": {"log10_prefactor_per_second_at_250_C": 17.9, "arrhenius_activation_energy_eV_at_250_C": {"r²SCAN+rVV10": 0.65, "rev-vdW-DF2": 0.6, "optB88-vdW": 0.9, "HSE06-D3(BJ)": 0.71, "ωB97M-V": 0.73}, "log10_rate_constant_per_second": {"r²SCAN+rVV10": [10.1, 11.6, 12.6], "rev-vdW-DF2": [10.7, 12.1, 13.0], "optB88-vdW": [7.2, 9.2, 10.6], "HSE06-D3(BJ)": [9.4, 11.1, 12.2], "ωB97M-V": [9.1, 10.8, 11.9], "spread": [3.5, 2.9, 2.4]}}, "log10_share_of_sites_taken_if_it_did_not_react": {"r²SCAN+rVV10": [-5.9, -7.4, -8.5], "rev-vdW-DF2": [-6.5, -7.9, -8.9], "optB88-vdW": [-3.0, -5.1, -6.5], "HSE06-D3(BJ)": [-5.2, -6.9, -8.0], "ωB97M-V": [-4.9, -6.7, -7.8], "spread": [3.5, 2.8, 2.4]}}, "reactions": [{"equation": "O–H* + Mo(MeCp)(CO)₂(NO) → O–Mo(CO)₂(NO)* + MeCpH"}, {"equation": "Mo(MeCp)(CO)₂(NO) → Mo(MeCp)(CO)(NO)* + CO"}, {"equation": "[C₄H₁₂NSi]* + Mo(MeCp)(CO)₂(NO) → [C₄H₁₂NSi]Mo(MeCp)(CO)(NO)* + CO, where the inhibitor's group is in square brackets", "vibrations": "estimated", "over_its_transition_state_from_the_bound_molecule": {"log10_prefactor_per_second_at_250_C": 12.2, "arrhenius_activation_energy_eV_at_250_C": {"r²SCAN+rVV10": 1.85, "rev-vdW-DF2": 1.83, "optB88-vdW": 1.92, "HSE06-D3(BJ)": 2.0, "ωB97M-V": 1.8}, "log10_rate_constant_per_second": {"r²SCAN+rVV10": [-9.8, -5.6, -2.7], "rev-vdW-DF2": [-9.6, -5.4, -2.6], "optB88-vdW": [-10.7, -6.4, -3.4], "HSE06-D3(BJ)": [-11.6, -7.1, -4.0], "ωB97M-V": [-9.2, -5.1, -2.3], "spread": [2.4, 2.0, 1.7]}}, "log10_reverse_rate_constant_per_second": {"r²SCAN+rVV10": [6.0, 7.1, 7.8], "rev-vdW-DF2": [6.1, 7.2, 7.9], "optB88-vdW": [5.5, 6.6, 7.4], "HSE06-D3(BJ)": [3.7, 5.2, 6.2], "ωB97M-V": [1.6, 3.5, 4.8], "spread": [4.5, 3.7, 3.1]}, "desorption_of_its_by_product": {"log10_rate_constant_per_second": {"r²SCAN+rVV10": ["at once", "at once", "at once"], "rev-vdW-DF2": ["at once", "at once", "at once"], "optB88-vdW": [12.7, "at once", "at once"], "HSE06-D3(BJ)": ["at once", "at once", "at once"], "ωB97M-V": ["at once", "at once", "at once"]}}, "log10_chance_that_a_colliding_molecule_reacts_before_it_leaves": {"r²SCAN+rVV10": [-19.9, -17.2, -15.3], "rev-vdW-DF2": [-20.3, -17.5, -15.6], "optB88-vdW": [-17.9, -15.6, -14.0], "HSE06-D3(BJ)": [-21.0, -18.1, -16.1], "ωB97M-V": [-18.3, -16.0, -14.3], "spread": [3.1, 2.5, 2.1]}, "log10_rate_per_site_per_second_if_it_were_the_only_reaction": {"r²SCAN+rVV10": [-15.7, -13.0, -11.2], "rev-vdW-DF2": [-16.1, -13.3, -11.5], "optB88-vdW": [-13.7, -11.4, -9.9], "HSE06-D3(BJ)": [-16.8, -14.0, -12.0], "ωB97M-V": [-14.1, -11.8, -10.2], "spread": [3.1, 2.6, 2.1]}}]}, "notes_on_the_results": {"doubts": ["D3's coefficients for Mo switch near these structures, by a step of about 0.11 eV for each such atom, so HSE06-D3(BJ)'s values are less sure."]}}, "on_the_layer_with_one_molecule_missing": {"the_layer_alone": {"room_above_the_roomiest_site_Å": 5.0, "gap_eV": {"r²SCAN+rVV10": 3.87, "HSE06-D3(BJ)": 4.79}, "band_edges_from_the_vacuum_eV": {"r²SCAN+rVV10": {"highest_filled": -5.25, "lowest_empty": -1.38}, "HSE06-D3(BJ)": {"highest_filled": -5.95, "lowest_empty": -1.16}}, "dipole_e_Å": -0.1}, "binding": {"value": {"quantity": "adsorption energy of the whole precursor, which is negative where it binds", "eV": {"r²SCAN+rVV10": -0.77, "HSE06-D3(BJ)": -0.85, "optB88-vdW": -1.01, "rev-vdW-DF2": -0.66, "ωB97M-V": -0.88}, "agreement": "The slab's 5 methods with dispersion agree on the sign, and span 0.35 eV, or 45% of r²SCAN+rVV10's value."}, "held_by": "no bond or hydrogen bond, going by distances", "shortest_distances_Å": {"its O to an inhibitor's H": 2.5}, "height_of_its_Mo_above_the_undisturbed_layer's_highest_heavy_atom_Å": -0.6, "bader_charge_of_the_bound_molecule_e": 0.0, "notes_on_the_results": {"doubts": ["The search met a form of the layer that lies 0.30 eV below the one that it was given, and its energies count from that."]}}, "reactions": [{"sort": "exchange of its MeCp with the face's O–H", "equation": "O–H* + Mo(MeCp)(CO)₂(NO) → O–Mo(CO)₂(NO)* + MeCpH"}, {"sort": "loss of its CO to the gas", "equation": "Mo(MeCp)(CO)₂(NO) → Mo(MeCp)(CO)(NO)* + CO", "outcome": "DFT converged a saddle, which in the learned potential leads from the whole precursor to the products. On the way in between the inhibitors, the potential found no hump that lay above both its own top of the reaction and a level 1.1 eV under the gas.", "values": [{"quantity": "energy of the saddle, from the layer and the gas apart", "eV": {"r²SCAN+rVV10": 1.32, "HSE06-D3(BJ)": 1.29, "optB88-vdW": 1.05, "rev-vdW-DF2": 1.48, "ωB97M-V": 0.93}, "agreement": "The slab's 5 methods with dispersion agree on the sign, and span 0.55 eV, or 42% of r²SCAN+rVV10's value."}, {"quantity": "barrier, from the bound precursor to the saddle", "eV": {"r²SCAN+rVV10": 2.09, "HSE06-D3(BJ)": 2.14, "optB88-vdW": 2.07, "rev-vdW-DF2": 2.14, "ωB97M-V": 1.81}, "agreement": "The slab's 5 methods with dispersion span 0.33 eV, or 16% of r²SCAN+rVV10's value."}, {"quantity": "that top less the same reaction's on the clean face, each from its own reactants apart, in its own cell and at its own best site, which needn't be the same one", "eV": {"r²SCAN+rVV10": 0.52, "HSE06-D3(BJ)": 0.51, "optB88-vdW": 0.37, "rev-vdW-DF2": 0.58, "ωB97M-V": 0.42}, "agreement": "The slab's 5 methods with dispersion agree on the sign, and span 0.21 eV, or 40% of r²SCAN+rVV10's value."}, {"quantity": "reaction energy with all the products on the surface, from the layer and the gas apart", "eV": {"r²SCAN+rVV10": 1.29, "HSE06-D3(BJ)": 1.21, "optB88-vdW": 1.01, "rev-vdW-DF2": 1.45, "ωB97M-V": 0.78}, "agreement": "The slab's 5 methods with dispersion agree on the sign, and span 0.67 eV, or 52% of r²SCAN+rVV10's value."}, {"quantity": "reaction energy with its last product in the gas, from the layer and the gas apart", "eV": {"r²SCAN+rVV10": 1.3, "HSE06-D3(BJ)": 1.17, "optB88-vdW": 1.05, "rev-vdW-DF2": 1.39, "ωB97M-V": 0.8}, "agreement": "The slab's 5 methods with dispersion agree on the sign, and span 0.59 eV, or 45% of r²SCAN+rVV10's value."}], "states": [{"state": "the reaction's top", "energy_eV": 1.32, "lengths_Å": {"Mo136–O76": 2.54, "Mo136–C150": 2.98}, "height_of_its_Mo_above_the_undisturbed_layer's_highest_heavy_atom_Å": -1.5, "bonded_neighbours_Å": {"O76": "Si67 1.63, Si69 1.64, Mo136 2.54", "Mo136": "N154 1.80, C152 1.93, C137 2.29, C138 2.31, C140 2.37, C142 2.40, C141 2.41, O76 2.54", "C150": "O151 1.13"}, "bader_charges_e": {"O76": -1.67, "Mo136": 1.48, "C150": 1.11}, "gap_eV": {"r²SCAN+rVV10": 2.27, "HSE06-D3(BJ)": 3.1}, "dipole_e_Å": -0.18}, {"state": "the products on the surface", "energy_eV": 1.29, "lengths_Å": {"Mo136–O76": 2.48, "Mo136–C150": 3.61}, "height_of_its_Mo_above_the_undisturbed_layer's_highest_heavy_atom_Å": -1.5, "bonded_neighbours_Å": {"O76": "Si67 1.63, Si69 1.65, Mo136 2.48", "Mo136": "N154 1.80, C152 1.93, C137 2.29, C138 2.30, C140 2.37, C142 2.41, C141 2.42, O76 2.48", "C150": "O151 1.13"}, "bader_charges_e": {"O76": -1.67, "Mo136": 1.46, "C150": 1.19}, "gap_eV": {"r²SCAN+rVV10": 2.4, "HSE06-D3(BJ)": 3.26}, "dipole_e_Å": -0.28}, {"state": "the surface without what leaves", "energy_eV": 1.3, "lengths_Å": {"Mo136–O76": 2.44}, "height_of_its_Mo_above_the_undisturbed_layer's_highest_heavy_atom_Å": -1.6, "bonded_neighbours_Å": {"O76": "Si67 1.63, Si69 1.65, Mo136 2.44", "Mo136": "N154 1.80, C152 1.93, C137 2.29, C138 2.29, C140 2.36, C142 2.41, C141 2.43, O76 2.44"}, "bader_charges_e": {"O76": -1.67, "Mo136": 1.46}, "gap_eV": {"r²SCAN+rVV10": 2.45, "HSE06-D3(BJ)": 3.28}, "dipole_e_Å": -0.3}], "notes_on_the_results": {"doubts": ["The search met a form of the layer that lies 0.30 eV below the one that it was given, and its energies count from that."]}}, {"sort": "an attack at a lone pair of the inhibitor's N", "equation": "[C₄H₁₂NSi]* + Mo(MeCp)(CO)₂(NO) → [C₄H₁₂NSi]Mo(MeCp)(CO)(NO)* + CO", "outcome": "DFT converged a saddle. On the way in between the inhibitors, the potential found no hump that lay above both its own top of the reaction and a level 1.1 eV under the gas.", "doubts": ["Its by-product was started where a simple model of dispersion holds it well, so it may bind more strongly elsewhere on the surface.", "Some of these results are doubtful; see the notes after them."], "values": [{"quantity": "energy of the saddle, from the layer and the gas apart", "eV": {"r²SCAN+rVV10": 1.45, "HSE06-D3(BJ)": 1.55, "optB88-vdW": 1.25, "rev-vdW-DF2": 1.55, "ωB97M-V": 1.3}, "agreement": "The slab's 5 methods with dispersion agree on the sign, and span 0.30 eV, or 21% of r²SCAN+rVV10's value."}, {"quantity": "barrier, from the bound precursor to the saddle", "eV": {"r²SCAN+rVV10": 2.22, "HSE06-D3(BJ)": 2.4, "optB88-vdW": 2.27, "rev-vdW-DF2": 2.21, "ωB97M-V": 2.18}, "agreement": "The slab's 5 methods with dispersion span 0.22 eV, or 10% of r²SCAN+rVV10's value."}, {"quantity": "reaction energy with all the products on the surface, from the layer and the gas apart", "eV": {"r²SCAN+rVV10": 0.82, "HSE06-D3(BJ)": 0.73, "optB88-vdW": 0.57, "rev-vdW-DF2": 0.93, "ωB97M-V": 0.31}, "agreement": "The slab's 5 methods with dispersion agree on the sign, and span 0.62 eV, or 76% of r²SCAN+rVV10's value."}, {"quantity": "reaction energy with its last product in the gas, from the layer and the gas apart", "eV": {"r²SCAN+rVV10": 1.01, "HSE06-D3(BJ)": 0.94, "optB88-vdW": 0.84, "rev-vdW-DF2": 1.11, "ωB97M-V": 0.51}, "agreement": "The slab's 5 methods with dispersion agree on the sign, and span 0.60 eV, or 59% of r²SCAN+rVV10's value."}], "states": [{"state": "the reaction's top", "energy_eV": 1.45, "lengths_Å": {"Mo136–N110": 2.38, "Mo136–C150": 2.37}, "height_of_its_Mo_above_the_undisturbed_layer's_highest_heavy_atom_Å": 0.6, "bonded_neighbours_Å": {"N110": "C111 1.49, C109 1.50, Si100 1.79, Mo136 2.38", "Mo136": "N154 1.79, N110 2.38, C152 1.94, C150 2.37, C142 2.43, C137 2.46, C141 2.47, C140 2.55, C138 2.62", "C150": "O151 1.14, Mo136 2.37"}, "bader_charges_e": {"N110": -1.45, "Mo136": 1.55, "C150": 0.99}, "gap_eV": {"r²SCAN+rVV10": 2.04, "HSE06-D3(BJ)": 2.62}, "dipole_e_Å": -0.75}, {"state": "the products on the surface", "energy_eV": 0.82, "lengths_Å": {"Mo136–N110": 2.34, "Mo136–C150": 5.9}, "height_of_its_Mo_above_the_undisturbed_layer's_highest_heavy_atom_Å": 0.2, "bonded_neighbours_Å": {"N110": "C111 1.49, C109 1.49, Si100 1.79, Mo136 2.34", "Mo136": "N154 1.79, N110 2.34, C152 1.94, C137 2.35, C140 2.36, C142 2.36, C141 2.36, C138 2.37", "C150": "O151 1.13"}, "bader_charges_e": {"N110": -1.46, "Mo136": 1.47, "C150": 1.21}, "gap_eV": {"r²SCAN+rVV10": 2.33, "HSE06-D3(BJ)": 3.07}, "dipole_e_Å": -0.54}, {"state": "the surface without what leaves", "energy_eV": 1.01, "lengths_Å": {"Mo136–N110": 2.34}, "height_of_its_Mo_above_the_undisturbed_layer's_highest_heavy_atom_Å": 0.2, "bonded_neighbours_Å": {"N110": "C111 1.49, C109 1.49, Si100 1.79, Mo136 2.34", "Mo136": "N154 1.79, N110 2.34, C152 1.94, C137 2.35, C140 2.36, C142 2.36, C141 2.37, C138 2.37"}, "bader_charges_e": {"N110": -1.46, "Mo136": 1.47}, "gap_eV": {"r²SCAN+rVV10": 2.35, "HSE06-D3(BJ)": 3.07}, "dipole_e_Å": -0.52}], "notes_on_the_results": {"doubts": ["Its saddle wasn't followed down to the reactants and the products.", "The search met a form of the layer that lies 0.30 eV below the one that it was given, and its energies count from that."]}}], "rates": {"celsius": [150, 250, 350], "gas_pressure_Pa": 10, "log10_collisions_with_a_site_per_second": [4.2, 4.2, 4.1], "the_whole_molecule": {"vibrations": "estimated", "entropy_of_adsorption_J_per_mol_K_at_250_C_and_1_bar": -191, "desorption": {"log10_prefactor_per_second_at_250_C": 17.9, "arrhenius_activation_energy_eV_at_250_C": {"r²SCAN+rVV10": 0.66, "rev-vdW-DF2": 0.54, "optB88-vdW": 0.9, "HSE06-D3(BJ)": 0.74, "ωB97M-V": 0.77}, "log10_rate_constant_per_second": {"r²SCAN+rVV10": [10.0, 11.5, 12.5], "rev-vdW-DF2": [11.4, 12.7, "at once"], "optB88-vdW": [7.1, 9.2, 10.6], "HSE06-D3(BJ)": [9.1, 10.8, 11.9], "ωB97M-V": [8.7, 10.5, 11.7], "spread": [4.3, 3.5, null]}}, "log10_share_of_sites_taken_if_it_did_not_react": {"r²SCAN+rVV10": [-5.8, -7.4, -8.4], "rev-vdW-DF2": [-7.2, -8.5, -9.4], "optB88-vdW": [-2.9, -5.1, -6.5], "HSE06-D3(BJ)": [-4.9, -6.6, -7.8], "ωB97M-V": [-4.5, -6.3, -7.6], "spread": [4.3, 3.4, 2.9]}}, "reactions": [{"equation": "O–H* + Mo(MeCp)(CO)₂(NO) → O–Mo(CO)₂(NO)* + MeCpH"}, {"equation": "Mo(MeCp)(CO)₂(NO) → Mo(MeCp)(CO)(NO)* + CO", "vibrations": "estimated", "over_its_transition_state_from_the_bound_molecule": {"log10_prefactor_per_second_at_250_C": 12.3, "log10_rate_constant_per_second": {"r²SCAN+rVV10": [-12.3, -7.6, -4.4], "rev-vdW-DF2": [-12.8, -8.0, -4.7], "optB88-vdW": [-11.9, -7.3, -4.1], "HSE06-D3(BJ)": [-12.8, -8.0, -4.8], "ωB97M-V": [-8.8, -4.8, -2.0], "spread": [4.0, 3.2, 2.8]}}, "log10_rate_per_site_per_second_if_it_were_the_only_reaction": {"r²SCAN+rVV10": [-18.1, -14.9, -12.8], "rev-vdW-DF2": [-20.0, -16.5, -14.1], "optB88-vdW": [-14.9, -12.4, -10.6], "HSE06-D3(BJ)": [-17.7, -14.7, -12.6], "ωB97M-V": [-13.3, -11.1, -9.6], "spread": [6.7, 5.4, 4.5]}}, {"equation": "[C₄H₁₂NSi]* + Mo(MeCp)(CO)₂(NO) → [C₄H₁₂NSi]Mo(MeCp)(CO)(NO)* + CO, where the inhibitor's group is in square brackets", "vibrations": "estimated", "over_its_transition_state_from_the_bound_molecule": {"log10_prefactor_per_second_at_250_C": 11.9, "log10_rate_constant_per_second": {"r²SCAN+rVV10": [-14.2, -9.3, -5.9], "rev-vdW-DF2": [-14.1, -9.1, -5.7], "optB88-vdW": [-14.8, -9.7, -6.2], "HSE06-D3(BJ)": [-16.4, -11.0, -7.3], "ωB97M-V": [-13.7, -8.8, -5.5], "spread": [2.7, 2.2, 1.8]}}, "log10_rate_per_site_per_second_if_it_were_the_only_reaction": {"r²SCAN+rVV10": [-20.0, -16.6, -14.3], "rev-vdW-DF2": [-21.3, -17.6, -15.1], "optB88-vdW": [-17.7, -14.8, -12.7], "HSE06-D3(BJ)": [-21.3, -17.6, -15.1], "ωB97M-V": [-18.2, -15.2, -13.1], "spread": [3.6, 2.8, 2.4]}}]}}, "run_times": ["annealing of the layer with the learned potential PET-MAD and D3(BJ), 2 runs (135 to 152 atoms): 984 to 1,276 s each on 16 vCPUs (AMD EPYC).", "search for the precursor's poses on the layer with the learned potential PET-MAD and D3(BJ), 2 runs (155 to 172 atoms): 531 to 1,124 s each on 16 vCPUs (AMD EPYC, Intel Xeon).", "search for the precursor's reaction in the layer with the learned potential PET-MAD and D3(BJ), 6 runs (155 to 172 atoms): 2,520 to 3,917 s each on 16 vCPUs (AMD EPYC, Intel Xeon).", "r²SCAN+rVV10 relaxation of a molecule in the DFT code, with the learned potential PET-MAD choosing the steps (20 atoms): 102 s on 16 vCPUs (Intel Xeon).", "r²SCAN+rVV10 single point of a molecule in the DFT code, with a search for lower electronic states (20 atoms): 65 s on 16 vCPUs (AMD EPYC).", "r²SCAN+rVV10 relaxation, with the learned potential PET-MAD choosing the steps, 30 runs (135 to 172 atoms): 20 to 507 s each on 16 vCPUs (AMD EPYC, Intel Xeon).", "anneals by molecular dynamics, and relaxations with a learned potential, and not DFT, 8 runs (155 to 172 atoms): 126 to 190 s each on one shared H100.", "r²SCAN+rVV10 single point, with a search for lower electronic states, 23 runs (135 to 172 atoms): 97 to 626 s each on 16 vCPUs (AMD EPYC, Intel Xeon).", "r²SCAN+rVV10 search for a saddle in the DFT code, with the learned potential PET-MAD choosing the steps, 10 runs (155 to 172 atoms): 284 to 1,033 s each on 16 vCPUs (AMD EPYC, Intel Xeon).", "r²SCAN+rVV10 relaxation of a molecule in the DFT code, with the learned potential PET-MAD choosing the steps, 2 runs (2 to 14 atoms): 14 to 28 s each on 8 vCPUs (AMD EPYC).", "r²SCAN+rVV10 single point of a molecule in the DFT code, with a search for lower electronic states, 2 runs (2 to 14 atoms): 18 to 49 s each on 8 vCPUs (AMD EPYC).", "rev-vdW-DF2 single point, with a search for lower electronic states, 3 runs (135 to 155 atoms): 56 to 130 s each on 16 vCPUs (AMD EPYC, Intel Xeon).", "optB88-vdW single point, with a search for lower electronic states, 3 runs (135 to 155 atoms): 46 to 82 s each on 16 vCPUs (AMD EPYC, Intel Xeon).", "HSE06-D3(BJ) single point, with a search for lower electronic states (152 atoms): 16 s on one H100.", "ωB97M-V single point, with a search for lower electronic states (152 atoms): 43 s on one H100.", "rev-vdW-DF2 single point of a molecule in the DFT code, with a search for lower electronic states (20 atoms): 19 s on 16 vCPUs (AMD EPYC).", "optB88-vdW single point of a molecule in the DFT code, with a search for lower electronic states (20 atoms): 22 s on 16 vCPUs (AMD EPYC).", "HSE06-D3(BJ) single point of a molecule in the DFT code, with a search for lower electronic states (20 atoms): 12 s on one H100.", "ωB97M-V single point of a molecule in the DFT code, with a search for lower electronic states (20 atoms): 24 s on one H100.", "rev-vdW-DF2 single point of a molecule in the DFT code, with a search for lower electronic states, 2 runs (2 to 14 atoms): 12 to 30 s each on 8 vCPUs (AMD EPYC).", "optB88-vdW single point of a molecule in the DFT code, with a search for lower electronic states, 2 runs (2 to 14 atoms): 10 to 28 s each on 8 vCPUs (AMD EPYC).", "HSE06-D3(BJ) single point of a molecule in the DFT code, with a search for lower electronic states, 2 runs (2 to 14 atoms): 11 to 113 s each on 8 vCPUs (AMD EPYC, Intel Xeon).", "ωB97M-V single point of a molecule in the DFT code, with a search for lower electronic states, 2 runs (2 to 14 atoms): 28 to 274 s each on 8 vCPUs (AMD EPYC, Intel Xeon).", "rev-vdW-DF2 single points on 10 structures in the DFT code, with a search for lower electronic states, 2 runs (155 to 172 atoms): 655 to 1,322 s each on 16 vCPUs (AMD EPYC, Intel Xeon).", "optB88-vdW single points on 10 structures in the DFT code, with a search for lower electronic states, 2 runs (155 to 172 atoms): 640 to 696 s each on 16 vCPUs (AMD EPYC, Intel Xeon).", "HSE06-D3(BJ) single points on 10 structures in the DFT code, with a search for lower electronic states, 2 runs (155 to 172 atoms): 3,163 to 4,082 s each on 16 vCPUs (AMD EPYC, Intel Xeon).", "ωB97M-V single points on 10 structures in the DFT code, with a search for lower electronic states (172 atoms): 16,936 s on 16 vCPUs (AMD EPYC).", "HSE06-D3(BJ) single point, with a search for lower electronic states, 2 runs (135 to 155 atoms): 394 to 605 s each on 16 vCPUs (Intel Xeon).", "ωB97M-V single point, with a search for lower electronic states, 2 runs (135 to 155 atoms): 2,076 to 2,846 s each on 16 vCPUs (Intel Xeon).", "a run of the DFT code that needed more memory (155 atoms): 21,714 s on 16 vCPUs (Intel Xeon).", "ωB97M-V single points on 10 structures in the DFT code, with a search for lower electronic states (155 atoms): 8,903 s on 32 vCPUs (AMD EPYC).", "r²SCAN+rVV10 force constants by finite differences in the DFT code, 4 runs (20 to 155 atoms): 292 to 3,429 s each on 16 vCPUs (AMD EPYC, Intel Xeon)."]}